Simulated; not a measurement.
{"formula": "Sc3AsTe3", "space_group": "P6_3/m", "property": "Bader charges", "method": {"name": "r²SCAN+rVV10, with Bader's analysis of the density", "program": "our DFT code", "known_error": "In our tests on over 100 crystals, our DFT code's and VASP's mean charges of an element differed by 0.01 e in the median, and by about 0.3 e at most, in perchlorates, where our DFT code's match a calculation with all the electrons."}, "notes": ["A Bader charge is not an oxidation state: in a salt it's usually smaller, and in an alloy it also counts how the atoms share the space.", "Our own script averages the atoms' charges, and gives any maximum of the density on a bond between two like atoms of a non-metal or metalloid to those atoms.", "Electrons between the atoms, as in an electride, count as an atom's unless the density has a maximum there.", "The values leave out spin–orbit coupling."], "caution": "The crystal's structure or ground state is in some doubt; see the notes after the results.", "values": {"mean_charges_e": {"Sc": 1.67, "As": -1.68, "Te": -1.11}, "mean_basin_volumes_Å3": {"Sc": 11.5, "As": 31.4, "Te": 43.4}}, "structure": {"cell": {"a": 11.156, "c": 3.929}, "sites": [["Sc", "6h", 0.4946, 0.1482, 0.25], ["As", "2c", "1/3", "2/3", 0.25], ["Te", "6h", 0.3532, 0.311, 0.25]], "relaxed_in": "r²SCAN+rVV10", "starting_structure": "a calculated one from the Open Quantum Materials Database"}, "ground_state": {"method": "r²SCAN+rVV10", "program": "our DFT code", "energy_above_hull_meV_per_atom": 80, "magnetic_order": "none"}, "notes_on_the_results": {"notes": ["The basins leave out 7% of the cell, where the density is under 0.001 electrons per bohr³.", "The remaining notes are on the crystal's structure and ground state.", "The ground state's bands, in r²SCAN+rVV10, touch or overlap only slightly, and that functional can close a real gap."]}, "run_times": {"this_property": ["Our DFT code, r²SCAN+rVV10 single point with Bader charges (14 atoms, 325 k-points): 21 s on 16 vCPUs (AMD EPYC)."]}}